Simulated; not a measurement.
{"formula": "SrV4O9", "space_group": "P4/n", "property": "effective masses", "method": {"name": "r²SCAN+U without spin–orbit coupling or phonons, as the bare bands' conductivity masses, averaged over each edge's carriers at 300 K", "program": "The DFT code and BoltzTraP2 26.3.1"}, "notes": ["A carrier's mass is the harmonic mean over directions.", "The distance to the next band is the least at one k-point, among the states within 0.1 eV of the edge.", "The moments are held in their order, which a real crystal may have lost at 300 K. Another order, even of nearly the same energy, can halve or double a heavy mass.", "Values are capped at 50 mₑ. A heavier mass is only rough, and the interpolation's noise can make it far too light.", "These masses can depend strongly on the U, and with the same U two codes differed by a quarter in one of our tests. Real carriers in such a crystal may hop as small polarons, which are left out.", "The remaining notes are on the crystal's structure and ground state.", "r²SCAN+U can choose the wrong magnetic order, or give one to a crystal that really has none.", "A U can give moments to a compound with one d electron that really has none, as it does the metal SrVO₃, and VO₂, whose ions really pair."], "caution": "Some of these results are doubtful; see the notes after them.", "structure": {"origin_choice": 2, "cell": {"a": 8.353, "c": 5.32}, "sites": [["Sr", "2c", 0.25, 0.25, 0.3542], ["V", "8g", 0.0374, 0.6588, 0.1208], ["O", "2a", 0.25, 0.75, 0], ["O", "8g", 0.0069, 0.6736, 0.4181], ["O", "8g", 0.042, 0.1426, 0.031]], "relaxed_in": "r²SCAN+U (U = 1 eV on V)", "starting_structure": "a measured one from the Crystallography Open Database"}, "values": {"electron_mass_mₑ": 8.9, "electron_masses_by_direction_mₑ": {"in the ab plane": 6.3, "along c": "over 50"}, "electron_density_of_states_mass_mₑ": 9.7, "effective_density_of_conduction_states_at_300_K_per_cm3": 7.6e+20, "conduction_bottom_at": "Z", "distance_to_the_next_conduction_band_of_its_spin_eV": 0.0, "hole_mass_mₑ": 15, "hole_masses_by_direction_mₑ": {"in the ab plane": 10, "along c": "over 50"}, "hole_density_of_states_mass_mₑ": 18, "effective_density_of_valence_states_at_300_K_per_cm3": 2e+21, "valence_top_at": "Z", "distance_to_the_next_valence_band_of_its_spin_eV": 0.0}, "ground_state": {"method": "r²SCAN+U", "program": "dft", "energy_above_hull_meV_per_atom": 17, "magnetic_order": "antiferromagnetic"}, "notes_on_the_results": {"notes": ["Electrons, whose edge lies at Z: 6.29 mₑ in the ab plane and 53 along c, with a harmonic mean of 8.91. Their density-of-states mass, with all bands and valleys, is 9.71 mₑ. At the edge's own wavevector, the next band of its spin lies 0.20 eV higher. Among the states within 0.1 eV of the edge, that vertical distance falls to zero.", "Holes, whose edge lies at Z: 10.1 mₑ in the ab plane and 1100 along c, with a harmonic mean of 15.0. Their density-of-states mass, with all bands and valleys, is 18.5 mₑ. At the edge's own wavevector, the next band of its spin lies 0.06 eV lower. Among the states within 0.1 eV of the edge, that vertical distance falls to zero.", "The gap of these bands, 2.34 eV, is well under HSE06's, 3.99, but HSE06 can overstate the gaps of such compounds, so either may be the nearer."], "on_the_method": {"known_error": "We have no test on magnets or on bands as narrow as its electrons' and holes', whose masses depend strongly on the functional and the U, and whose real carriers often hop as small polarons."}}, "run_times": {"this_property": ["r²SCAN+U single point with band energies, 5 runs (28 atoms, 128 k-points, spin-polarised): from 62 s (bands at 50 k-points) to 9.0 min (bands at 264 k-points) on 16 vCPUs, summing to 22 min.", "BoltzTraP2, band interpolation and Boltzmann transport (28 atoms, 24 bands, 568 irreducible k-points): 8 s on 4 vCPUs (AMD EPYC).", "Together these used 5.8 vCPU-hours."]}}